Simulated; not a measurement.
{"formula": "La8Fe2Co", "space_group": "P-1", "property": "orbital make-up of the electronic states", "method": {"name": "r²SCAN, with Löwdin's projections of the states", "program": "our DFT code", "known_error": "In our tests on 61 crystals, our DFT code and VASP agreed within 0.05 eV on a centre and 1 point on a share nine times in ten, but another choice of orbitals often changes a share by 10 to 60% of itself, and typically moves a centre by 0.1 eV, or by 0.3 for an early metal's d and 0.7 for a metal's p."}, "notes": ["Our DFT code projects the states on free atoms' orbitals, made orthogonal by Löwdin's method, and our own script averages over energy, so counts and shares are approximate.", "A shell's centre is the mean energy of the middle 80% of its filled states, over all its element's atoms, and its marks are the means around their 10% and 90% points. Its count includes its share of the bonds, so a formally empty shell has one too.", "Energies are from the Fermi level, and states are counted down to −12 eV, or −17 for La 5d. A shell may have gaps between its marks, so its centre is a mean and needn't be a level. Weight in a distant band can pull a mark far out, and the centre too.", "Densities of states are of both spins, and are converged to about 5%, except beside narrow peaks and in dips. Those at the Fermi level are averaged over about 0.1 eV, so beside a steep edge they take in its tail.", "The rest of the states lies in shells that aren't named, such as most elements' outer s, or in no orbital, as between the atoms. Most metals' empty p shells aren't projected on, so their neighbours' counts and shares take in part of that weight.", "The d shell of La is wide enough to take in part of the neighbours' states, so its weight in the filled states and at the Fermi level can be too high.", "The f shell of La is empty in the free atom, so its count is mixed in from other states, and its weight in the filled states and at the Fermi level depends much on the projection.", "The remaining notes are on the crystal's structure and ground state.", "r²SCAN puts the magnetic metals Cr, Fe and Co too low in energy beside many of their compounds, so one that has been made can seem unstable, most of all where that element is among its competing phases."], "caution": "The crystal's structure or ground state is in some doubt; see the notes after the results.", "values": {"filled_shells": {"La 5d": {"electrons_per_atom": 2.3, "centre_eV": -1.4, "lower_mark_eV": -2.3, "upper_mark_eV": -0.3}, "La 4f": {"electrons_per_atom": 0.2, "centre_eV": -1.36, "lower_mark_eV": -2.2, "upper_mark_eV": -0.3}, "Fe 3d": {"electrons_per_atom": 7.0, "centre_eV": -1.58, "lower_mark_eV": -2.2, "upper_mark_eV": -0.8}, "Co 3d": {"electrons_per_atom": 7.9, "centre_eV": -1.78, "lower_mark_eV": -2.3, "upper_mark_eV": -1.2}}, "states_at_the_fermi_level_per_eV_per_atom": 0.82, "mean_states_per_eV_per_atom_in_ranges_from_the_fermi_level": {"−1.5 to 0 eV": 1.28, "−0.3 to 0 eV": 0.94, "0 to 0.3 eV": 0.94, "0 to 1.5 eV": 1.29}, "shares_at_the_fermi_level_percent": {"La 5d": 67, "Fe 3d": 11, "La 4f": 6, "Co 3d": 3, "the rest": 14}, "states_at_the_fermi_level_per_eV_per_atom_of_its_element": {"La 5d": 0.75, "La 4f": 0.067, "Fe 3d": 0.5, "Co 3d": 0.24}}, "structure": {"cell": {"a": 4.159, "b": 7.811, "c": 10.542, "alpha": 85.78, "beta": 88.06, "gamma": 83.11}, "sites": [["La", "2i", 0.0051, 0.0608, 0.724], ["La", "2i", 0.0526, 0.5157, 0.7811], ["La", "2i", 0.374, 0.2959, 0.4941], ["La", "2i", 0.4661, 0.7758, -0.0013], ["Fe", "2i", 0.3567, 0.6654, 0.3239], ["Co", "1a", 0, 0, 0]], "relaxed_in": "r²SCAN", "starting_structure": "a calculated one from the Alexandria database"}, "ground_state": {"method": "r²SCAN", "program": "our DFT code", "energy_above_hull_meV_per_atom": 189, "magnetic_order": "antiferromagnetic", "kind_of_order_is_decided_in_this_method": false}, "notes_on_the_results": {"notes": ["Within 1.5 eV of the Fermi level the density of states, per eV and atom and averaged over about 0.1 eV, is highest (2.44) at the lower end of that range. Within 1.5 eV of the Fermi level it is lowest (0.81) at −0.05 eV.", "The remaining notes are on the crystal's structure and ground state.", "The magnetic order is undecided, since the lowest states are too close to rank with confidence. DFT often gives a metal weak moments that the real one lacks, so this one's may not be real."]}, "run_times": {"this_property": ["Our DFT code, r²SCAN single point with density of states (22 atoms, 135 k-points, 576-point k-mesh for the density of states, spin-polarised): 16 min on 16 vCPUs (AMD EPYC)."]}}